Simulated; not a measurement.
{"step": "Ir(EtCp)(cod)* → Ir(EtCp)* + cod*", "covered_by": "(EtCp)*, 2 in the cell, or 1.2 a nm²", "abbreviations": {"EtCp": "ethylcyclopentadienyl, C7H9", "cod": "1,5-cyclooctadiene, C8H12"}, "face": "Ir(111)", "about": "Part of a network of reactions for the thermal atomic layer deposition of Ir on itself. The slab was cut from the crystal at rev-vdW-DF2's lattice (a = 3.859 Å), and is 11.1 Å thick, with its lowest 67% of atoms held. In rev-vdW-DF2's tests of this slab with Cl, CO and an adatom, a finer k-mesh than the energies' moved an energy of adsorption by up to 0.02 eV (1.0%), a wider cell (where the site was the same) by 0.05 eV (2.3%), and more held layers by 0.06 eV (2.9%), where the percentages are of those energies' mean size.", "method": "Plane-wave PAW DFT in our DFT code. rev-vdW-DF2 made the structures and vibrations, from starts that learned potentials proposed, and r²SCAN+rVV10, optB88-vdW and RPBE are single points on those structures. optB88-vdW is close kin to rev-vdW-DF2, so their agreement shows little. RPBE has no dispersion, so it binds large fragments too weakly, to the slab and to each other. A star marks what is adsorbed. Energies are electronic, with no zero-point energy unless they say so. PET-MAD ran with D3 dispersion. The slab is Ir150, with its lowest 100 atoms held, in a cell of 1.61 nm² by 32.5 Å, with a dipole correction. Its k-mesh is 2×2 shifted for structures and 3×3 shifted for energies, which are extrapolated from a Gaussian smearing of 0.2 eV. Each energy had a search for lower electronic states. rev-vdW-DF2's also tested for a magnet, and the other methods have spin only where it found one. In a bond or a structure the slab's atoms are marked (s) and the layer's (l), and z is from the slab's highest atom under the layer alone. Atoms count as bonded within 1.22 times the sum of their covalent radii plus 0.1 Å, and hollows of different stacking aren't told apart. Wavenumbers are with the slab held still, so by the reduced mass the stretch of a bond to one of its atoms is too low, by up to about half where that atom is much the lighter. The layer is held still too, so the stretch of a heavy atom's bond to one of its light atoms can be several times too low. The layer's copies are spectators, and whatever the equation names is added to them. Every structure has that same count, which stay whole on the slab but are arranged anew, and its energy is taken against the layer alone, as its own search arranged it, which needn't be the lowest way. What is added can squeeze the spectators into the rest of a small cell, which can cost more than on a wide face at this coverage. Only a metal atom that is added, bare or in a complex, may bond to spectators, and not if one of its ligands is their like. Any other bond to one counts as another species, and so as another step. Whether such a layer would form, or last at a process's temperature, isn't tested here. Each reactant and product is at its lowest found, in a cell of its own with the whole layer. But Ir(EtCp)(cod)* was sought by landing the free molecule, so a lower form may lie behind a barrier. A path may pass through such a form, and the values still count from the given one.", "the_layer_alone_in_rev-vdW-DF2": {"copies_by_their_bonds": {"C to 1 Ir (×5)": 2}}, "search": "The learned potential PET-MAD began 32 scans, tried tops in 80 further arrangements of the spectators, and refined the lowest. DFT tried 3 of its lowest paths, and a lower one may exist. Moves between sites, of the spectators too, are taken to be faster than the step.", "known_errors": ["Against 15 barriers of small molecules on Ru, Rh, Ir and NiAl, derived from measurements (three are those of functionals that match molecular beams, one of them RPBE), the mean absolute error was 0.41 eV (46% of the mean size) in rev-vdW-DF2, 0.50 (55%) in r²SCAN+rVV10, 0.35 (39%) in optB88-vdW and 0.16 (18%) in RPBE. On average rev-vdW-DF2 put the 7 from the gas 0.56 eV (77%) too low, the 5 splittings on the surface 0.29 eV (31%) too low and the 3 recombinations 0.28 eV (22%) too high. In rev-vdW-DF2, 29 differences between them of over 0.2 eV (0.87 on average) were 58% off, and 86% had the right sign. So rev-vdW-DF2 missed our pass mark (0.2 eV and 25%, with differences under 50% off and 85% right in sign). RPBE met it. Trends between faces are barely tested. No measured case had a halogen, a precursor or a large ligand, or was on Mo or a silicide.", "In all 26 whole reactions that were checked against tabulated enthalpies (of metal halides, carbonyls and RuO₄), all four methods put the way from the gaseous precursor to the film too far uphill, by a mean 1.6 to 1.9 eV a molecule (47% to 57% of the mean size). Their spread doesn't show this error, and how it's shared among the steps is unknown.", "That check is of clean faces. Among spectators only two values were checked, water's binding among O on Ru and CO's barrier to burning among O on Rh (with 0.44 of a layer, against the measured 0.5), and the mean absolute error was 0.18 eV (20% of the mean size) in rev-vdW-DF2, 0.33 (37%) in r²SCAN+rVV10, 0.18 (21%) in optB88-vdW and 0.27 (30%) in RPBE. These are too few for a pass.", "A lower arrangement may exist. A fragment that is no step's reactant has seldom had such a start.", "Of 161 random states and tops on covered faces, a search twice as long from another seed found one lower by over 0.1 eV for 29 (18%), by 1.12 eV at most, and only a higher one for 25. It found one for 1 of the 2 that had none.", "In 14 random cases with no spin in the narrower cells, VASP's r²SCAN+rVV10 gave the saddles' heights over their two ends within 0.008 eV of this program's on average (1.0% of their mean size), and 0.04 eV at worst."], "outcome": "The top is a saddle that was converged on DFT's forces, with a negative curvature along its mode. DFT relaxations from its two sides gave the structures before and after it. Those could stop at 0.05 eV/Å, so either may be a shelf and no true minimum. It's the highest point of a path of several stages, not all of which DFT followed. The reactants are still whole on both sides of this saddle, so it only changes how they're bound. A further search went on from there towards the products, and its top lies 0.95 eV lower in rev-vdW-DF2.", "top_above_the_reactants_eV": {"covered": {"rev-vdW-DF2": 2.15, "r²SCAN+rVV10": 2.14, "optB88-vdW": 2.18, "RPBE": 2.45, "range": "0.31 eV, 14% of their mean size (0.04 eV without RPBE)"}, "clean": {"r²SCAN+rVV10": 1.6, "optB88-vdW": 1.7, "RPBE": 2.43}}, "top_above_the_free_molecule_eV": {"covered": {"rev-vdW-DF2": 0.82, "r²SCAN+rVV10": 0.51, "optB88-vdW": 0.54, "RPBE": 3.29, "range": "2.78 eV, 216% of their mean size (0.31 eV without RPBE)", "signs": "agree"}, "clean": {"r²SCAN+rVV10": -0.06, "optB88-vdW": 0.24, "RPBE": 2.68}}, "rise_of_the_top_from_the_clean_face_eV": {"r²SCAN+rVV10": 0.57, "optB88-vdW": 0.31, "RPBE": 0.62, "signs": "agree"}, "rates": {"about": "By transition-state theory, at kT/h over the highest in free energy of the top and the two sides, with no tunnelling, diffusion or count of equivalent paths. Where two fragments meet, a constant is per site, and is to be multiplied by both coverages. The adsorbate's atoms vibrate harmonically on a rigid slab, with imaginary modes and those under 50 cm⁻¹ raised to that, which understates the entropy of what is loosely bound. They leave out the layer's own vibrations and the entropy of its arrangements. The products apart have no energy here, so no rise to them is counted.", "°C": [200, 300, 400], "forward": {"rev-vdW-DF2_zero_point_change_to_the_top_eV": -0.13, "rev-vdW-DF2_prefactor_over_the_top_at_300_°C_per_s": "5.9e+12", "log10_rate_constant_per_s": {"rev-vdW-DF2": [-8.8, -5.0, -2.3], "r²SCAN+rVV10": [-8.8, -4.9, -2.3], "optB88-vdW": [-9.2, -5.3, -2.6], "RPBE": [-12.0, -7.6, -4.6], "range": [3.2, 2.7, 2.3], "range_without_RPBE": [0.4, 0.4, 0.3]}}, "from_the_gas": {"about": "Of an ideal gas that is trapped at every collision, and then either leaves or takes this step, on 15 sites a nm². It assumes a free way to where the path begins, which may be a ready hole in the layer, so the real chance may be orders of magnitude lower.", "collisions_per_site_and_s_at_10_Pa": [4100.0, 3700.0, 3400.0], "log10_chance_per_collision_if_the_way_in_is_free": {"rev-vdW-DF2": [-12.9, -11.5, -10.5], "r²SCAN+rVV10": [-9.7, -8.8, -8.1], "optB88-vdW": [-10.0, -9.1, -8.4], "RPBE": [-39.3, -33.2, -29.0], "range": [29.6, 24.4, 20.9], "range_without_RPBE": [3.2, 2.7, 2.4]}}}, "in_rev-vdW-DF2": {"apart": {"Ir(EtCp)(cod)*": "no bond to the slab"}, "along_the_path": {"before": {"eV_against_the_top_on_the_structures_mesh": -2.02, "parting_Ir1–C28_Å": 2.11, "bonded": "no bond to the slab"}, "top": {"eV_against_the_top_on_the_structures_mesh": 0.0, "parting_Ir1–C28_Å": 2.06, "bonded": "H to 1 Ir; C to 1 Ir"}, "after": {"eV_against_the_top_on_the_structures_mesh": -1.25, "parting_Ir1–C28_Å": 2.26, "bonded": "Ir to 1 Ir; C to 1 Ir (×2)"}}, "at_the_top": {"bonds_to_the_slab_Å": {"H29–Ir(s)": [1.9], "C30–Ir(s)": [2.17]}, "own_bonds_Å": {"C2–C6": 1.53, "Ir1–C9": 2.17, "C6–C9": 1.5, "Ir1–C10": 2.18, "C9–C10": 1.44, "Ir1–C12": 2.27, "C10–C12": 1.44, "Ir1–C14": 2.26, "C12–C14": 1.41, "Ir1–C16": 2.17, "C9–C16": 1.44, "C14–C16": 1.45, "C18–C20": 1.35, "C20–C22": 1.49, "C22–C25": 1.55, "Ir1–C28": 2.06, "C25–C28": 1.52, "C28–H29": 1.17, "Ir1–C30": 2.35, "C28–C30": 1.49, "Ir1–H31": 1.84, "C30–H31": 1.23, "C30–C32": 1.54, "C18–C35": 1.51, "C32–C35": 1.54}, "bader_charge_e": 0.22, "bader_charges_e": {"Ir1": 0.47, "C2": 0.03, "C6": 0.07, "C9": -0.07, "C10": -0.1, "C12": -0.08, "C14": -0.09, "C16": -0.09, "C18": -0.05, "C20": -0.03, "C22": 0.05, "C25": 0.04, "C28": -0.19, "C30": -0.15, "C32": 0.04, "C35": 0.04}, "work_function_eV": {"the_layer_alone": 4.25, "with_it": 3.46}, "wavenumbers_cm-1": "140i 34 39 46 55 67 75 81 114 127 134 150 157 200 215 221 238 266 289 307 316 329 366 407 421 460 499 528 580 587 625 643 671 692 728 770 771 785 804 813 827 834 854 861 871 876 885 896 937 962 972 980 989 991 1013 1028 1041 1047 1054 1075 1128 1147 1173 1179 1190 1197 1202 1233 1243 1250 1280 1289 1302 1313 1326 1339 1353 1355 1361 1373 1381 1402 1413 1423 1425 1441 1444 1459 1459 1598 1904 2161 2849 2880 2908 2927 2932 2935 2949 2955 2970 2973 2989 2996 2998 3013 3032 3052 3112 3116 3142", "to_the_nearest_spectators_Å": ["H13–H(l) 2.21", "H36–C(l) 2.53"], "structure_Å": "Ir1 0.00 0.00 3.29; C2 3.84 -2.31 4.30; H3 3.55 -2.74 5.27; H4 3.68 -3.07 3.53; H5 4.91 -2.08 4.33; C6 3.03 -1.05 3.98; H7 3.26 -0.24 4.70; H8 3.30 -0.68 2.98; C9 1.55 -1.32 4.02; C10 0.80 -2.00 3.00; H11 1.21 -2.35 2.04; C12 -0.55 -2.20 3.45; H13 -1.34 -2.66 2.85; C14 -0.68 -1.60 4.73; H15 -1.58 -1.54 5.33; C16 0.62 -1.05 5.08; H17 0.85 -0.53 6.01; C18 -0.77 1.93 5.18; H19 -1.11 1.19 5.91; C20 0.51 2.37 5.28; H21 1.17 1.89 6.01; C22 1.12 3.38 4.37; H23 2.00 3.84 4.85; H24 0.41 4.19 4.17; C25 1.59 2.75 3.03; H26 1.78 3.58 2.31; H27 2.57 2.26 3.18; C28 0.69 1.71 2.38; H29 1.34 1.20 1.56; C30 -0.75 1.85 2.05; H31 -1.32 0.78 2.27; C32 -1.53 2.90 2.86; H33 -2.49 3.10 2.35; H34 -0.97 3.85 2.79; C35 -1.85 2.51 4.31; H36 -2.67 1.77 4.28; H37 -2.28 3.40 4.83; Ir(s) 1.45 1.75 -0.25; Ir(s) -1.25 1.77 -0.06; H(l) -3.26 -1.70 2.35; C(l) -4.98 2.12 3.31"}}, "notes": ["Ir(EtCp)(cod)* is bound differently on the clean face (C to 1 Ir), so the two faces' values are of unlike states.", "On the clean face, the reactants are still whole on both sides of the saddle, so it only changes how they're bound. ", "In RPBE the reactant lies above the free molecule at this structure, so barriers and rates from that state mean little there."], "run_times": ["a search for a fragment's layers with the learned potential PET-MAD (262 atoms): 4,219 s on 16 vCPUs (AMD EPYC).", "anneals by molecular dynamics, and relaxations with a learned potential, and not DFT (182 atoms): 118 s on one shared H100.", "relaxations with a learned potential, and not DFT (182 atoms): 2 s on one shared H100.", "rev-vdW-DF2 relaxation of a slab in our DFT code, 4 runs (182 atoms): 279 to 618 s each on 16 vCPUs (AMD EPYC).", "a run of our DFT code that needed more memory, 2 runs (182 to 219 atoms): 380 to 2,395 s each on 16 vCPUs (AMD EPYC, Intel Xeon).", "rev-vdW-DF2 single point on a slab in our DFT code, with a search for lower electronic states (182 atoms): 706 s on 32 vCPUs (AMD EPYC).", "a search for a fragment's poses with the learned potential PET-MAD (187 atoms): 888 s on 16 vCPUs (AMD EPYC).", "a search for a step's saddles with the learned potential PET-MAD, 3 runs (187 to 219 atoms): 7,168 to 8,405 s each on 16 vCPUs (AMD EPYC, Intel Xeon).", "a search for a fragment's poses among spectators with the learned potential PET-MAD (219 atoms): 889 s on 16 vCPUs (AMD EPYC).", "rev-vdW-DF2 search for a saddle and its ends in our DFT code, with the learned potential PET-MAD choosing the steps (219 atoms): 15,035 s on 32 vCPUs (Intel Xeon).", "r²SCAN+rVV10 single point on a slab in our DFT code, with a search for lower electronic states (182 atoms): 705 s on 16 vCPUs (AMD EPYC).", "optB88-vdW single point on a slab in our DFT code, with a search for lower electronic states (182 atoms): 253 s on 16 vCPUs (AMD EPYC).", "RPBE single point on a slab in our DFT code, with a search for lower electronic states (182 atoms): 208 s on 16 vCPUs (AMD EPYC).", "rev-vdW-DF2 single point on a slab in our DFT code, with a search for lower electronic states (182 atoms): 187 s on 16 vCPUs (Intel Xeon).", "rev-vdW-DF2 search for a saddle and its ends in our DFT code, with the learned potential PET-MAD choosing the steps (219 atoms): 4,812 s on 16 vCPUs (AMD EPYC).", "a run of our DFT code that needed more memory (219 atoms): 3,780 s on 32 vCPUs (Intel Xeon).", "rev-vdW-DF2 single point on a slab in our DFT code, with a search for lower electronic states (219 atoms): 704 s on 60 vCPUs (AMD EPYC).", "r²SCAN+rVV10 single point on a slab in our DFT code, with a search for lower electronic states (219 atoms): 521 s on 32 vCPUs (AMD EPYC).", "optB88-vdW single point on a slab in our DFT code, with a search for lower electronic states (219 atoms): 185 s on 32 vCPUs (AMD EPYC).", "RPBE single point on a slab in our DFT code, with a search for lower electronic states (219 atoms): 265 s on 32 vCPUs (Intel Xeon).", "rev-vdW-DF2 force constants of an adsorbate by finite differences in our DFT code, 7 runs (219 atoms): 2,064 to 12,866 s each on 16 vCPUs (AMD EPYC, Intel Xeon)."]}